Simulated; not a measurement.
{"step": "CH3O* → CH3* + O*", "face": "CoSi₂(110)", "about": "Part of a network of reactions for the thermal atomic layer deposition of CoSi2 on itself. The slab was cut from the crystal at rev-vdW-DF2's lattice (a = 5.349 Å), and is 7.6 Å thick, with its lowest 60% of atoms held and Co and Si outermost. In rev-vdW-DF2 its surface energy is 16% above that of the lowest face that was tried, (111), at chemical potentials midway between those of the film's equilibria with its two neighbouring solids. In rev-vdW-DF2's tests of this slab with Cl, CO and an adatom, a finer k-mesh than the energies' moved an energy of adsorption by up to 0.03 eV (1.8%), a wider cell (where the site was the same) by 0.02 eV (1.3%), and more held layers by 0.03 eV (1.8%), where the percentages are of those energies' mean size.", "method": "Plane-wave PAW DFT in our DFT code. rev-vdW-DF2 made the structures and vibrations, from starts that learned potentials proposed, and r²SCAN+rVV10, optB88-vdW and RPBE are single points on those structures. optB88-vdW is close kin to rev-vdW-DF2, so their agreement shows little, and RPBE has no dispersion, so it binds large fragments too weakly. A star marks what is adsorbed. Each fragment is alone in its cell on a clean face, where a film that grows is crowded and rough. Energies are electronic, with no zero-point energy unless they say so. The slab is Co30Si60, with its lowest 54 atoms held, in a cell of 1.21 nm² by 25 Å, with a dipole correction. Its k-mesh is 2×2 shifted for structures and 3×3 shifted for energies, which are extrapolated from a Gaussian smearing of 0.2 eV. Each energy had a search for lower electronic states. rev-vdW-DF2's also tested for a magnet, and the other methods have spin only where it found one. Wavenumbers are with the slab held still, so by the reduced mass the stretch of a bond to one of its atoms is too low, by up to about half where that atom is much the lighter. Reactants and products are each at their lowest found, and apart, from runs that aren't among those timed here. Atoms count as bonded within 1.22 times the sum of their covalent radii plus 0.1 Å, and hollows of different stacking aren't told apart.", "search": "The learned potential PET-MAD began 18 scans and 40 guesses with the bonds half made, and refined the lowest, which it also tried at 24 other places. Another learned potential climbed from 32 copies of the lowest tops. DFT tried 3 of the lowest paths, and a lower one may exist. Moves between sites and conformers are taken to be faster than the step. One calculator jumped between all these structures, which is the likely cause of any warning on its trajectory's energy.", "known_errors": ["Against 15 barriers of small molecules on Ru, Rh, Ir and NiAl, derived from measurements (three are those of functionals that match molecular beams, one of them RPBE), the mean absolute error was 0.41 eV (46% of the mean size) in rev-vdW-DF2, 0.50 (55%) in r²SCAN+rVV10, 0.35 (39%) in optB88-vdW and 0.16 (18%) in RPBE. On average rev-vdW-DF2 put the 7 from the gas 0.56 eV (77%) too low, the 5 splittings on the surface 0.29 eV (31%) too low and the 3 recombinations 0.28 eV (22%) too high. In rev-vdW-DF2, 29 differences between them of over 0.2 eV (0.87 on average) were 58% off, and 86% had the right sign. So rev-vdW-DF2 missed our pass mark (0.2 eV and 25%, with differences under 50% off and 85% right in sign). RPBE met it. Trends between faces are barely tested. No measured case had a halogen, a precursor or a large ligand, or was on Mo or a silicide.", "A random 162 steps were searched again on PET-MAD alone, about three times as hard and from another seed. In rev-vdW-DF2 its top was over 0.1 eV lower (about 14% of a typical barrier) in 24, and that much higher in 11. Only 10 of the lower ones were converged saddles that lead to the products, and those were at most 0.5 eV lower.", "As a test of the program alone, VASP made r²SCAN+rVV10 single points on the same structures for 1099 steps of smaller fragments without spin. Its barriers differed from our DFT code's by a mean 0.004 eV (0.6% of their mean size), and by at most 0.03."], "outcome": "The top is a saddle that was converged on DFT's forces, with a negative curvature along its mode. DFT relaxations from its two sides gave the structures before and after it. Those could stop at 0.05 eV/Å, so either may be a shelf and no true minimum.", "top_above_the_reactants_eV": {"rev-vdW-DF2": 1.3, "r²SCAN+rVV10": 1.23, "optB88-vdW": 1.22, "RPBE": 1.12, "range": "0.18 eV, 15% of their mean size (0.08 eV without RPBE)"}, "reaction_energy_eV": {"rev-vdW-DF2": -0.97, "r²SCAN+rVV10": -1.09, "optB88-vdW": -1.03, "RPBE": -0.98, "range": "0.12 eV, 12% of their mean size (0.12 eV without RPBE)", "signs": "agree"}, "rates": {"about": "By transition-state theory, at kT/h over the highest in free energy of the top and the two sides, with no tunnelling, diffusion or count of equivalent paths. Where two fragments meet, a constant is per site, and is to be multiplied by both coverages. The adsorbate's atoms vibrate harmonically on a rigid slab, with imaginary modes and those under 50 cm⁻¹ raised to that, which understates the entropy of what is loosely bound.", "°C": [200, 300, 400], "forward": {"rev-vdW-DF2_zero_point_change_to_the_top_eV": -0.16, "rev-vdW-DF2_prefactor_over_the_top_at_300_°C_per_s": "4.7e+13", "log10_rate_constant_per_s": {"rev-vdW-DF2": [1.4, 3.6, 5.3], "r²SCAN+rVV10": [2.1, 4.2, 5.8], "optB88-vdW": [2.3, 4.4, 5.9], "RPBE": [3.3, 5.2, 6.6], "range": [1.9, 1.6, 1.3], "range_without_RPBE": [0.9, 0.8, 0.6]}}, "backward": {"rev-vdW-DF2_zero_point_change_to_the_top_eV": -0.09, "rev-vdW-DF2_prefactor_over_the_top_at_300_°C_per_s": "2.7e+14", "log10_rate_constant_per_s": {"rev-vdW-DF2": [-8.9, -4.7, -1.8], "r²SCAN+rVV10": [-9.4, -5.2, -2.1], "optB88-vdW": [-8.6, -4.5, -1.6], "RPBE": [-7.1, -3.2, -0.5], "range": [2.3, 2.0, 1.6], "range_without_RPBE": [0.8, 0.7, 0.5]}}}, "in_rev-vdW-DF2": {"apart": {"CH3O*": "O to 2 Si", "CH3*": "C to 1 Si", "O*": "O to 2 Si"}, "along_the_path": {"before": {"eV_against_the_top_on_the_structures_mesh": -1.28, "parting_C1–O5_Å": 1.45, "bonded": "O to 2 Si"}, "top": {"eV_against_the_top_on_the_structures_mesh": 0.0, "parting_C1–O5_Å": 2.34, "bonded": "O to 2 Si"}, "after": {"eV_against_the_top_on_the_structures_mesh": -2.29, "parting_C1–O5_Å": 3.7, "bonded": "C to 1 Si; O to 2 Si"}}, "at_the_top": {"bonds_to_the_slab_Å": {"O5–Si(s)": [1.72, 1.72]}, "own_bonds_Å": {"C1–H2": 1.09, "C1–H3": 1.09, "C1–H4": 1.09}, "bader_charge_e": -1.38, "bader_charges_e": {"C1": -0.01, "H2": 0.06, "H3": 0.06, "H4": 0.06, "O5": -1.54}, "work_function_eV": {"clean": 5.09, "with_it": 4.79}, "moment_of_the_cell_μB": 0.64, "largest_move_of_a_slab_atom_Å": 0.06, "wavenumbers_cm-1": "172i 27 35 62 195 409 416 461 565 752 1361 1363 3031 3208 3214", "structure_Å": "C1 0.00 0.00 3.34; H2 -0.18 1.05 3.57; H3 -0.82 -0.71 3.36; H4 1.02 -0.37 3.27; O5 -0.16 0.34 1.04; Si(s) -1.44 -0.10 -0.02; Si(s) 1.10 0.80 -0.03"}}, "run_times": ["a search for a fragment's poses with the learned potential PET-MAD (95 atoms): 196 s on 16 vCPUs (Intel Xeon).", "a search for a step's saddles with the learned potential PET-MAD (95 atoms): 2,354 s on 16 vCPUs (Intel Xeon).", "rev-vdW-DF2 search for a saddle and its ends in our DFT code, with the learned potential PET-MAD choosing the steps, 3 runs (95 atoms): 711 to 2,053 s each on 16 vCPUs (Intel Xeon).", "rev-vdW-DF2 relaxation of a slab in our DFT code (90 atoms): 25 s on 16 vCPUs (AMD EPYC).", "rev-vdW-DF2 single point on a slab in our DFT code, with a search for lower electronic states, 4 runs (90 to 95 atoms): 59 to 921 s each on 16 vCPUs (AMD EPYC, Intel Xeon).", "r²SCAN+rVV10 single point on a slab in our DFT code, with a search for lower electronic states, 3 runs (90 to 95 atoms): 132 to 640 s each on 16 vCPUs (AMD EPYC, Intel Xeon).", "optB88-vdW single point on a slab in our DFT code, with a search for lower electronic states, 3 runs (90 to 95 atoms): 154 to 432 s each on 16 vCPUs (Intel Xeon).", "RPBE single point on a slab in our DFT code, with a search for lower electronic states, 3 runs (90 to 95 atoms): 38 to 288 s each on 16 vCPUs (AMD EPYC).", "searches for saddles and their ends with a learned potential, and not DFT (95 atoms): 38 s on one shared H100.", "rev-vdW-DF2 force constants of an adsorbate by finite differences in our DFT code, 2 runs (95 atoms): 611 to 736 s each on 16 vCPUs (AMD EPYC, Intel Xeon)."]}